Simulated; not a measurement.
{"formula": "C22H13BrO3", "space_group": "P-1", "property": "electric field gradients and quadrupole couplings", "method": {"name": "r²SCAN+rVV10", "program": "dft", "known_error": "In our tests on 74 crystals, 83 quadrupole couplings of various elements lay typically 10% from the measured ones, and within 25% four times in five, though small ones can be far off."}, "notes": ["The gradients are for atoms at rest. Vzz is the tensor's principal value of largest size. A coupling is the size of eQVzz/h, for the isotope's tabulated quadrupole moment Q (Stone, IAEA, INDC(NDS)-0833, 2021). A site's number counts its element's sites in the structure's order.", "Our tests had no ²H. Where water or a CH₃, NH₃ or NH₄ group turns, a measured coupling is an average, and can be far smaller."], "caution": "Some of these results are doubtful; see the notes after them.", "values": {"sites": {"C1": {"Vzz_1e21_V_per_m2": 3.64, "asymmetry": 0.04}, "C2": {"Vzz_1e21_V_per_m2": 3.41, "asymmetry": 0.12}, "C3": {"Vzz_1e21_V_per_m2": 3.99, "asymmetry": 0.14}, "C4": {"Vzz_1e21_V_per_m2": 3.14, "asymmetry": 0.1}, "C5": {"Vzz_1e21_V_per_m2": 3.29, "asymmetry": 0.11}, "C6": {"Vzz_1e21_V_per_m2": 3.22, "asymmetry": 0.15}, "C7": {"Vzz_1e21_V_per_m2": 4.05, "asymmetry": 0.12}, "C8": {"Vzz_1e21_V_per_m2": 2.33, "asymmetry": 0.42}, "C9": {"Vzz_1e21_V_per_m2": 2.34, "asymmetry": 0.46}, "C10": {"Vzz_1e21_V_per_m2": 2.93, "asymmetry": 0.98}, "C11": {"Vzz_1e21_V_per_m2": 3.69, "asymmetry": 0.19}, "C12": {"Vzz_1e21_V_per_m2": 3.31, "asymmetry": 0.26}, "C13": {"Vzz_1e21_V_per_m2": 2.44, "asymmetry": 0.53}, "C14": {"Vzz_1e21_V_per_m2": 1.36, "asymmetry": 0.17}, "C15": {"Vzz_1e21_V_per_m2": 3.19, "asymmetry": 0.35}, "C16": {"Vzz_1e21_V_per_m2": 2.61, "asymmetry": 0.21}, "C17": {"Vzz_1e21_V_per_m2": 4.89, "asymmetry": 0.1}, "C18": {"Vzz_1e21_V_per_m2": 2.67, "asymmetry": 0.37}, "C19": {"Vzz_1e21_V_per_m2": -0.96, "asymmetry": 0.98}, "C20": {"Vzz_1e21_V_per_m2": 2.83, "asymmetry": 0.26}, "C21": {"Vzz_1e21_V_per_m2": -0.29, "asymmetry": 0.88}, "C22": {"Vzz_1e21_V_per_m2": 4.4, "asymmetry": 0.15}, "H1": {"Vzz_1e21_V_per_m2": 2.88, "asymmetry": 0.04, "isotope": "2H", "quadrupole_coupling_size_MHz": 0.199, "highest_NQR_line_MHz": 0.151}, "H2": {"Vzz_1e21_V_per_m2": 2.72, "asymmetry": 0.04, "isotope": "2H", "quadrupole_coupling_size_MHz": 0.188, "highest_NQR_line_MHz": 0.142}, "H3": {"Vzz_1e21_V_per_m2": 2.86, "asymmetry": 0.05, "isotope": "2H", "quadrupole_coupling_size_MHz": 0.198, "highest_NQR_line_MHz": 0.151}, "H4": {"Vzz_1e21_V_per_m2": 2.84, "asymmetry": 0.03, "isotope": "2H", "quadrupole_coupling_size_MHz": 0.197, "highest_NQR_line_MHz": 0.149}, "H5": {"Vzz_1e21_V_per_m2": 2.87, "asymmetry": 0.05, "isotope": "2H", "quadrupole_coupling_size_MHz": 0.198, "highest_NQR_line_MHz": 0.151}, "H6": {"Vzz_1e21_V_per_m2": 2.7, "asymmetry": 0.03, "isotope": "2H", "quadrupole_coupling_size_MHz": 0.187, "highest_NQR_line_MHz": 0.142}, "H7": {"Vzz_1e21_V_per_m2": 2.9, "asymmetry": 0.06, "isotope": "2H", "quadrupole_coupling_size_MHz": 0.2, "highest_NQR_line_MHz": 0.153}, "H8": {"Vzz_1e21_V_per_m2": 2.7, "asymmetry": 0.03, "isotope": "2H", "quadrupole_coupling_size_MHz": 0.187, "highest_NQR_line_MHz": 0.142}, "H9": {"Vzz_1e21_V_per_m2": 2.82, "asymmetry": 0.08, "isotope": "2H", "quadrupole_coupling_size_MHz": 0.195, "highest_NQR_line_MHz": 0.15}, "H10": {"Vzz_1e21_V_per_m2": 2.77, "asymmetry": 0.04, "isotope": "2H", "quadrupole_coupling_size_MHz": 0.192, "highest_NQR_line_MHz": 0.145}, "H11": {"Vzz_1e21_V_per_m2": 2.78, "asymmetry": 0.03, "isotope": "2H", "quadrupole_coupling_size_MHz": 0.192, "highest_NQR_line_MHz": 0.146}, "H12": {"Vzz_1e21_V_per_m2": 2.76, "asymmetry": 0.03, "isotope": "2H", "quadrupole_coupling_size_MHz": 0.191, "highest_NQR_line_MHz": 0.144}, "H13": {"Vzz_1e21_V_per_m2": 2.72, "asymmetry": 0.02, "isotope": "2H", "quadrupole_coupling_size_MHz": 0.188, "highest_NQR_line_MHz": 0.142}, "O1": {"Vzz_1e21_V_per_m2": -17.4, "asymmetry": 0.13, "isotope": "17O", "quadrupole_coupling_size_MHz": 10.8, "highest_NQR_line_MHz": 3.23}, "O2": {"Vzz_1e21_V_per_m2": -17.0, "asymmetry": 0.25, "isotope": "17O", "quadrupole_coupling_size_MHz": 10.5, "highest_NQR_line_MHz": 3.11}, "O3": {"Vzz_1e21_V_per_m2": -18.3, "asymmetry": 0.26, "isotope": "17O", "quadrupole_coupling_size_MHz": 11.4, "highest_NQR_line_MHz": 3.36}, "Br": {"Vzz_1e21_V_per_m2": 73.9, "asymmetry": 0.17, "Vzz_axis": "towards a neighbouring C", "isotope": "79Br", "quadrupole_coupling_size_MHz": 551, "highest_NQR_line_MHz": 277}}}, "structure": {"cell": {"a": 6.825, "b": 10.139, "c": 12.382, "alpha": 75.17, "beta": 76.63, "gamma": 79.74}, "sites": [["C", "2i", 0.0317, 0.2475, 0.453], ["C", "2i", 0.0545, 0.6831, 0.4609], ["C", "2i", 0.0763, 0.8418, 0.5719], ["C", "2i", 0.1816, 0.7556, 0.0382], ["C", "2i", 0.1844, 0.8526, 0.0984], ["C", "2i", 0.2281, 0.79, 0.9195], ["C", "2i", 0.2365, 0.0803, 0.1129], ["C", "2i", 0.235, 0.9834, 0.0416], ["C", "2i", 0.2488, 0.7029, 0.398], ["C", "2i", 0.2698, 0.2203, 0.0517], ["C", "2i", 0.2689, 0.8637, 0.5089], ["C", "2i", 0.2751, 0.9201, 0.8618], ["C", "2i", 0.2801, 0.0193, 0.9215], ["C", "2i", 0.3123, 0.4706, 0.6594], ["C", "2i", 0.3178, 0.2556, 0.9369], ["C", "2i", 0.3272, 0.1583, 0.8671], ["C", "2i", 0.3413, 0.6223, 0.3106], ["C", "2i", 0.3558, 0.7958, 0.4214], ["C", "2i", 0.3691, 0.3914, 0.8636], ["C", "2i", 0.3929, 0.2209, 0.7557], ["C", "2i", 0.4334, 0.3664, 0.7424], ["C", "2i", 0.4471, 0.1683, 0.6509], ["H", "2i", 0.0261, 0.3881, 0.5584], ["H", "2i", 0.0075, 0.8953, 0.6395], ["H", "2i", 0.1422, 0.6542, 0.083], ["H", "2i", 0.1432, 0.8315, 0.1905], ["H", "2i", 0.1831, 0.2628, 0.4046], ["H", "2i", 0.1498, 0.4667, 0.6914], ["H", "2i", 0.2249, 0.7153, 0.8713], ["H", "2i", 0.2355, 0.4691, 0.8702], ["H", "2i", 0.3042, 0.9462, 0.7699], ["H", "2i", 0.3507, 0.9367, 0.5251], ["H", "2i", 0.3513, 0.4487, 0.5745], ["H", "2i", 0.3446, 0.5746, 0.652], ["H", "2i", 0.4876, 0.4286, 0.8896], ["O", "2i", 0.2128, 0.0432, 0.2171], ["O", "2i", 0.2487, 0.5453, 0.2862], ["O", "2i", 0.3403, 0.1019, 0.624], ["Br", "2i", 0.2508, 0.3499, 0.1402]], "relaxed_in": "r²SCAN+rVV10", "starting_structure": "a measured one from the Crystallography Open Database"}, "ground_state": {"method": "r²SCAN+rVV10", "program": "dft", "energy_above_hull_meV_per_atom": 238, "magnetic_order": "none"}, "notes_on_the_results": {"notes": ["By Löwdin's projections, Br's p orbital along the axis of Vzz holds 1.18 electrons, and the two across it 1.93 each on average. These counts move charge from anions to cations, so they compare only between sites with like neighbours, and to about 0.03 electron. In our tests such counts followed large changes of a gradient, but not always those of about 10%.", "Where the asymmetry is near 1, Vzz's sign and axis say little.", "The remaining notes are on the crystal's structure and ground state.", "In our tests on crystals of molecules, so narrow a gap in r²SCAN+rVV10 was typically 25 to 40% narrower than HSE06's, which may itself be too narrow."]}, "run_times": {"this_property": ["r²SCAN+rVV10 single point with electric field gradients (78 atoms, 60 k-points): 71 s on 16 vCPUs (Intel Xeon).", "r²SCAN+rVV10 single point (78 atoms, 60 k-points): 76 s on 16 vCPUs (Intel Xeon).", "Together these used 39 vCPU-minutes."]}}